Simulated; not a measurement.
{"material": "amorphous Si₀.₈Sr₀.₂O₁.₈ on 3C-SiC", "family": "amorphous insulators on silicon, germanium and other cubic channels", "design": {"channel": "3C-SiC", "host": "Si", "guest": "Sr", "share": 0.2, "nitrogen": 0}, "what": "one periodic stack of amorphous Si₀.₈Sr₀.₂O₁.₈ and 3C-SiC(001), with two interfaces", "formula": "Sr6C60O74Si94", "method": "A stack is periodic, with two abrupt interfaces on 3C-SiC(001), and has no native oxide, interlayer, hydrogen or fixed charge. Both of the channel's faces end in Si. The insulator has just enough extra anions to take the electrons of the faces' cut bonds. The insulator was melted and quenched between the faces by the learned potential PET-MAD, with every mass set to 25 u, under restraints that keep the channel whole, its back bonds free of anions, the anions apart and the film unpolarised. Then r²SCAN relaxed it for up to about eight steps at one k-point, with the channel's inner planes held, and lined up the two sides by the potentials at their atoms. The insulator's edges are medians over 6 cells of the glass alone, which PET-MAD quenched and r²SCAN relaxed. They are from PBE0 with 1/ε∞ of exact exchange, in one snapshot of PET-MAD's zero-point and 300 K vibrations. The channel's edges are HSE06's at r²SCAN's lattice, with the valence edge raised as spin–orbit coupling raises r²SCAN's. The code is our DFT code, but for the channel's lattice and spin–orbit shift and the glass's ε∞, which are VASP's.", "check_against_measurements": {"summary": "This method failed its check, against internal photoemission from one group on 12 channels and photoemission from seven groups on silicon. Between channels, a change in the insulator's conduction edge over the channel's valence edge was 0.68 eV off (root mean square), where 0.5 was allowed and predicting no change gives 0.70. A change of insulator was 0.69 eV off for electrons, against 0.64, and 0.87 for holes, against 0.92. Without silica, both were about twice as far off as predicting no change. Against internal photoemission, the conduction edges of insulators other than silica lay 0.5 eV too low on silicon, on average, and 0.5 eV too high on germanium. Barriers for holes were 0.7 eV too high on average, and Al₂O₃'s and HfO₂'s on silicon 0.9 to 2.3 eV too high. Nine of the alloy channels weren't compared, SiGe among them. The channel's gap, which the barrier for electrons subtracts, is unchecked, as are the density, the permittivity and the bonds.", "properties": {}}, "caveats": ["The potential feels no long-range field, and it sets where the ions near the interface end up, and so the interface's dipole. Melting eight pairs again in r²SCAN moved their mean barriers by up to 0.7 eV, and the standard errors leave that out.", "A stack has a gap if r²SCAN gives it over 0.3 eV at its one k-point. The others are averaged in, and the mean is unsound if they are the majority.", "By our own rule, a cell is partly crystallised if its cations' strongest Bragg peak is over half a perfect crystal's. Glassy ones have 0.15 to 0.4 of it, and some lie between.", "The hybrid's gaps of these glasses can miss those of real films by about 2 eV either way. Silica's is 9.9 eV against a measured 8.9 (Afanas'ev and Stesmans, 2000)."], "against_photoemission": "This very pair wasn't compared. In the check's SiO₂ on 3C-SiC, the insulator's conduction edge over the channel's valence edge is within 0.1 eV of one group's measured value, and the barrier for holes is 1.09 eV above what follows from that group's gap of the insulator. This design may miss by another amount.", "this_stack": {"electron_barrier_ev": 4.47, "hole_barrier_ev": 1.504, "r2scan_gap_at_one_k_point_ev": 1.591}, "mean_of_all_stacks": {"electron_barrier_ev": 3.505, "hole_barrier_ev": 2.468, "percent_with_a_gap": 100.0}, "partly_crystallised": false, "strongest_bragg_peak_of_the_cations": 0.204, "mean_atom_of_the_channel_faces": {"bonds_to_insulator_anions": 2.0, "bonds_to_insulator_cations": 0.0, "bonds_along_the_face": 0.0, "share_with_under_four_bonds": 0.0}, "largest_force_left_ev_angstrom": 0.029, "quench_ps": 13.8, "structure_from_learned_potential": {"lattice_angstrom": [[8.708, 4.354, 0.0], [-4.354, 8.708, 0.0], [0.0, 0.0, 33.348]], "sites_fractional": [["Si", 0.9862, 0.9975, 0.3873], ["Si", 0.2625, 0.1002, 0.3942], ["Si", 0.1725, 0.4104, 0.3939], ["Si", 0.5247, 0.4953, 0.3934], ["Si", 0.4329, 0.7971, 0.397], ["Si", 0.7101, 0.9033, 0.3884], ["Si", 0.6289, 0.2063, 0.3945], ["Si", 0.9031, 0.3002, 0.3848], ["Si", 0.7958, 0.5985, 0.3854], ["Si", 0.068, 0.6992, 0.3918], ["C", 0.2443, 0.2575, 0.361], ["C", 0.3479, 0.9484, 0.3654], ["C", 0.4535, 0.6449, 0.3617], ["C", 0.5567, 0.3453, 0.3601], ["C", 0.6524, 0.0553, 0.3597], ["C", 0.7502, 0.7518, 0.3562], ["C", 0.8489, 0.45, 0.355], ["C", 0.9483, 0.1482, 0.3554], ["C", 0.0424, 0.847, 0.358], ["C", 0.1423, 0.5571, 0.3594], ["Si", 0.1009, 0.2018, 0.3253], ["Si", 0.2003, 0.897, 0.3279], ["Si", 0.2998, 0.6008, 0.3279], ["Si", 0.3997, 0.2998, 0.3281], ["Si", 0.4977, 0.0024, 0.3284], ["Si", 0.598, 0.699, 0.3257], ["Si", 0.6984, 0.3981, 0.3247], ["Si", 0.7979, 0.1005, 0.3246], ["Si", 0.8983, 0.7992, 0.3242], ["Si", 0.0001, 0.5014, 0.3245], ["C", 0.15, 0.05, 0.2938], ["C", 0.45, 0.15, 0.2938], ["C", 0.35, 0.45, 0.2938], ["C", 0.65, 0.55, 0.2938], ["C", 0.55, 0.85, 0.2938], ["C", 0.85, 0.95, 0.2938], ["C", 0.75, 0.25, 0.2938], ["C", 0.05, 0.35, 0.2938], ["C", 0.95, 0.65, 0.2938], ["C", 0.25, 0.75, 0.2938], ["Si", 0.0, 0.0, 0.2611], ["Si", 0.3, 0.1, 0.2611], ["Si", 0.2, 0.4, 0.2611], ["Si", 0.5, 0.5, 0.2611], ["Si", 0.4, 0.8, 0.2611], ["Si", 0.7, 0.9, 0.2611], ["Si", 0.6, 0.2, 0.2611], ["Si", 0.9, 0.3, 0.2611], ["Si", 0.8, 0.6, 0.2611], ["Si", 0.1, 0.7, 0.2611], ["C", 0.25, 0.25, 0.2285], ["C", 0.35, 0.95, 0.2285], ["C", 0.45, 0.65, 0.2285], ["C", 0.55, 0.35, 0.2285], ["C", 0.65, 0.05, 0.2285], ["C", 0.75, 0.75, 0.2285], ["C", 0.85, 0.45, 0.2285], ["C", 0.95, 0.15, 0.2285], ["C", 0.05, 0.85, 0.2285], ["C", 0.15, 0.55, 0.2285], ["Si", 0.1, 0.2, 0.1958], ["Si", 0.2, 0.9, 0.1958], ["Si", 0.3, 0.6, 0.1958], ["Si", 0.4, 0.3, 0.1958], ["Si", 0.5, 1.0, 0.1958], ["Si", 0.6, 0.7, 0.1958], ["Si", 0.7, 0.4, 0.1958], ["Si", 0.8, 0.1, 0.1958], ["Si", 0.9, 0.8, 0.1958], ["Si", 1.0, 0.5, 0.1958], ["C", 0.15, 0.05, 0.1632], ["C", 0.45, 0.15, 0.1632], ["C", 0.35, 0.45, 0.1632], ["C", 0.65, 0.55, 0.1632], ["C", 0.55, 0.85, 0.1632], ["C", 0.85, 0.95, 0.1632], ["C", 0.75, 0.25, 0.1632], ["C", 0.05, 0.35, 0.1632], ["C", 0.95, 0.65, 0.1632], ["C", 0.25, 0.75, 0.1632], ["Si", 0.0, 0.0, 0.1306], ["Si", 0.3, 0.1, 0.1306], ["Si", 0.2, 0.4, 0.1306], ["Si", 0.5, 0.5, 0.1306], ["Si", 0.4, 0.8, 0.1306], ["Si", 0.7, 0.9, 0.1306], ["Si", 0.6, 0.2, 0.1306], ["Si", 0.9, 0.3, 0.1306], ["Si", 0.8, 0.6, 0.1306], ["Si", 0.1, 0.7, 0.1306], ["C", 0.25, 0.25, 0.0979], ["C", 0.35, 0.95, 0.0979], ["C", 0.45, 0.65, 0.0979], ["C", 0.55, 0.35, 0.0979], ["C", 0.65, 0.05, 0.0979], ["C", 0.75, 0.75, 0.0979], ["C", 0.85, 0.45, 0.0979], ["C", 0.95, 0.15, 0.0979], ["C", 0.05, 0.85, 0.0979], ["C", 0.15, 0.55, 0.0979], ["Si", 0.1055, 0.1988, 0.0643], ["Si", 0.2002, 0.8995, 0.066], ["Si", 0.2994, 0.6018, 0.0666], ["Si", 0.3946, 0.3013, 0.0649], ["Si", 0.4981, 0.0006, 0.0652], ["Si", 0.6043, 0.7011, 0.0645], ["Si", 0.7011, 0.4009, 0.0664], ["Si", 0.7988, 0.0969, 0.0658], ["Si", 0.8933, 0.7985, 0.0638], ["Si", 0.0009, 0.4988, 0.0647], ["C", 0.1514, 0.045, 0.0319], ["C", 0.4407, 0.1509, 0.0311], ["C", 0.3492, 0.456, 0.0338], ["C", 0.6536, 0.5481, 0.0317], ["C", 0.5515, 0.8519, 0.0318], ["C", 0.8404, 0.9484, 0.0294], ["C", 0.7518, 0.2495, 0.0354], ["C", 0.06, 0.3486, 0.0307], ["C", 0.9429, 0.6476, 0.0309], ["C", 0.2483, 0.7497, 0.034], ["Si", 0.9984, 0.9971, 0.001], ["Si", 0.3003, 0.0686, 0.9958], ["Si", 0.2017, 0.4347, 0.998], ["Si", 0.4987, 0.5012, 0.0018], ["Si", 0.4025, 0.7865, 0.0023], ["Si", 0.6776, 0.9306, 0.9947], ["Si", 0.5956, 0.2163, 0.0056], ["Si", 0.9076, 0.2817, 0.003], ["Si", 0.8065, 0.5638, 0.997], ["Si", 0.0938, 0.7121, 0.0021], ["O", 0.2224, 0.4946, 0.4336], ["O", 0.6899, 0.8145, 0.5598], ["O", 0.0687, 0.9272, 0.822], ["Si", 0.2595, 0.2652, 0.9242], ["Sr", 0.9268, 0.5285, 0.4957], ["Si", 0.5982, 0.4569, 0.5478], ["O", 0.9826, 0.6608, 0.8342], ["O", 0.0446, 0.3027, 0.7659], ["O", 0.5544, 0.7806, 0.8772], ["O", 0.6186, 0.0707, 0.5721], ["O", 0.3852, 0.1458, 0.6073], ["O", 0.2053, 0.1547, 0.5388], ["O", 0.7102, 0.6921, 0.8129], ["O", 0.2555, 0.4564, 0.7907], ["O", 0.3682, 0.3058, 0.497], ["O", 0.0464, 0.8534, 0.9773], ["Si", 0.5839, 0.9325, 0.5445], ["Si", 0.9716, 0.3601, 0.887], ["O", 0.7652, 0.6254, 0.9539], ["O", 0.3592, 0.9225, 0.977], ["O", 0.8004, 0.2311, 0.8006], ["Si", 0.2606, 0.0727, 0.6307], ["O", 0.9396, 0.5168, 0.9022], ["Si", 0.542, 0.1862, 0.5979], ["O", 0.5549, 0.3559, 0.9786], ["Si", 0.6077, 0.3226, 0.6744], ["Sr", 0.7716, 0.158, 0.5049], ["O", 0.1574, 0.905, 0.5587], ["Si", 0.4254, 0.2746, 0.4537], ["O", 0.1149, 0.1024, 0.6099], ["Sr", 0.5944, 0.3571, 0.7764], ["O", 0.4542, 0.4224, 0.4315], ["O", 0.4177, 0.6086, 0.7475], ["O", 0.6838, 0.4632, 0.6598], ["Si", 0.2912, 0.8437, 0.5805], ["O", 0.1189, 0.0399, 0.4131], ["Sr", 0.8922, 0.0597, 0.8486], ["O", 0.4502, 0.6439, 0.9782], ["O", 0.6672, 0.5547, 0.4133], ["Si", 0.8657, 0.6441, 0.7993], ["O", 0.5392, 0.3283, 0.5728], ["O", 0.2389, 0.6326, 0.5019], ["Si", 0.1974, 0.3545, 0.757], ["O", 0.4625, 0.589, 0.8257], ["O", 0.2428, 0.132, 0.9548], ["Si", 0.9203, 0.3403, 0.7974], ["Si", 0.2114, 0.3052, 0.5199], ["O", 0.4357, 0.3564, 0.6758], ["O", 0.1383, 0.5761, 0.9773], ["Si", 0.3128, 0.2746, 0.6979], ["O", 0.941, 0.0758, 0.5454], ["O", 0.7069, 0.4144, 0.5146], ["O", 0.5771, 0.8599, 0.4137], ["O", 0.8484, 0.258, 0.8944], ["Si", 0.789, 0.7006, 0.5781], ["O", 0.1096, 0.3, 0.9069], ["O", 0.289, 0.9042, 0.6276], ["O", 0.7777, 0.2553, 0.4134], ["O", 0.5113, 0.6659, 0.6428], ["O", 0.3906, 0.7198, 0.4386], ["O", 0.9262, 0.6384, 0.4133], ["O", 0.641, 0.0893, 0.9767], ["O", 0.6847, 0.0156, 0.886], ["Si", 0.807, 0.6112, 0.9065], ["Si", 0.5967, 0.6542, 0.848], ["O", 0.9157, 0.6578, 0.553], ["O", 0.2789, 0.6763, 0.5807], ["O", 0.6746, 0.5556, 0.5831], ["O", 0.8128, 0.7729, 0.8935], ["Si", 0.6729, 0.8659, 0.9027], ["O", 0.2626, 0.1361, 0.676], ["O", 0.6572, 0.8566, 0.9518], ["O", 0.2394, 0.4263, 0.5539], ["Si", 0.09, 0.0604, 0.5617], ["Si", 0.3425, 0.6027, 0.7896], ["O", 0.199, 0.4004, 0.7079], ["O", 0.2284, 0.7209, 0.7973], ["O", 0.2845, 0.3795, 0.9598], ["O", 0.8576, 0.4147, 0.9782], ["O", 0.6248, 0.2096, 0.6392], ["Sr", 0.3276, 0.6324, 0.6819], ["O", 0.4295, 0.8828, 0.557], ["O", 0.6113, 0.9767, 0.5], ["O", 0.6784, 0.5448, 0.8786], ["Si", 0.309, 0.5713, 0.5439], ["O", 0.8491, 0.9511, 0.4131], ["O", 0.0314, 0.3457, 0.4118], ["Sr", 0.6149, 0.2388, 0.9079], ["O", 0.0792, 0.3449, 0.495], ["O", 0.9553, 0.7422, 0.7687], ["Si", 0.6538, 0.5998, 0.634], ["O", 0.3812, 0.2552, 0.894], ["O", 0.4709, 0.5546, 0.5338], ["Si", 0.2546, 0.643, 0.4545], ["O", 0.3241, 0.2425, 0.7469], ["O", 0.1408, 0.7443, 0.4335], ["O", 0.8441, 0.4863, 0.7837], ["O", 0.6502, 0.2739, 0.7171], ["O", 0.9498, 0.141, 0.978], ["O", 0.0032, 0.3619, 0.8388], ["Si", 0.0721, 0.7762, 0.8068], ["O", 0.5611, 0.187, 0.4391], ["O", 0.3131, 0.1734, 0.4343], ["O", 0.7857, 0.703, 0.6277]]}, "structure_after_r2scan": {"lattice_angstrom": [[8.708, 4.354, 0.0], [-4.354, 8.708, 0.0], [0.0, 0.0, 33.348]], "sites_fractional": [["Si", 0.9877, 0.9974, 0.3875], ["Si", 0.2638, 0.1013, 0.3952], ["Si", 0.1732, 0.4091, 0.3949], ["Si", 0.5257, 0.4949, 0.3933], ["Si", 0.4346, 0.7979, 0.3961], ["Si", 0.7114, 0.9036, 0.3888], ["Si", 0.6291, 0.2046, 0.394], ["Si", 0.9027, 0.3004, 0.3854], ["Si", 0.7967, 0.5989, 0.3859], ["Si", 0.0704, 0.6992, 0.3929], ["C", 0.2448, 0.2574, 0.3615], ["C", 0.3489, 0.9494, 0.3656], ["C", 0.4545, 0.6449, 0.3613], ["C", 0.5573, 0.3451, 0.3599], ["C", 0.6541, 0.0545, 0.3594], ["C", 0.7511, 0.7518, 0.3565], ["C", 0.8499, 0.4502, 0.3553], ["C", 0.9492, 0.1488, 0.3557], ["C", 0.0443, 0.8466, 0.3584], ["C", 0.1441, 0.5565, 0.3602], ["Si", 0.1013, 0.2019, 0.3257], ["Si", 0.201, 0.8976, 0.3282], ["Si", 0.3003, 0.6006, 0.3281], ["Si", 0.4001, 0.2999, 0.3282], ["Si", 0.4988, 0.0023, 0.3286], ["Si", 0.5991, 0.6991, 0.3259], ["Si", 0.6993, 0.3984, 0.3249], ["Si", 0.799, 0.1009, 0.3248], ["Si", 0.8994, 0.7991, 0.3247], ["Si", 0.001, 0.5017, 0.3251], ["C", 0.15, 0.05, 0.2938], ["C", 0.45, 0.15, 0.2938], ["C", 0.35, 0.45, 0.2938], ["C", 0.65, 0.55, 0.2938], ["C", 0.55, 0.85, 0.2938], ["C", 0.85, 0.95, 0.2938], ["C", 0.75, 0.25, 0.2938], ["C", 0.05, 0.35, 0.2938], ["C", 0.95, 0.65, 0.2938], ["C", 0.25, 0.75, 0.2938], ["Si", 0.0, 0.0, 0.2611], ["Si", 0.3, 0.1, 0.2611], ["Si", 0.2, 0.4, 0.2611], ["Si", 0.5, 0.5, 0.2611], ["Si", 0.4, 0.8, 0.2611], ["Si", 0.7, 0.9, 0.2611], ["Si", 0.6, 0.2, 0.2611], ["Si", 0.9, 0.3, 0.2611], ["Si", 0.8, 0.6, 0.2611], ["Si", 0.1, 0.7, 0.2611], ["C", 0.25, 0.25, 0.2285], ["C", 0.35, 0.95, 0.2285], ["C", 0.45, 0.65, 0.2285], ["C", 0.55, 0.35, 0.2285], ["C", 0.65, 0.05, 0.2285], ["C", 0.75, 0.75, 0.2285], ["C", 0.85, 0.45, 0.2285], ["C", 0.95, 0.15, 0.2285], ["C", 0.05, 0.85, 0.2285], ["C", 0.15, 0.55, 0.2285], ["Si", 0.1, 0.2, 0.1958], ["Si", 0.2, 0.9, 0.1958], ["Si", 0.3, 0.6, 0.1958], ["Si", 0.4, 0.3, 0.1958], ["Si", 0.5, 1.0, 0.1958], ["Si", 0.6, 0.7, 0.1958], ["Si", 0.7, 0.4, 0.1958], ["Si", 0.8, 0.1, 0.1958], ["Si", 0.9, 0.8, 0.1958], ["Si", 1.0, 0.5, 0.1958], ["C", 0.15, 0.05, 0.1632], ["C", 0.45, 0.15, 0.1632], ["C", 0.35, 0.45, 0.1632], ["C", 0.65, 0.55, 0.1632], ["C", 0.55, 0.85, 0.1632], ["C", 0.85, 0.95, 0.1632], ["C", 0.75, 0.25, 0.1632], ["C", 0.05, 0.35, 0.1632], ["C", 0.95, 0.65, 0.1632], ["C", 0.25, 0.75, 0.1632], ["Si", 0.0, 0.0, 0.1306], ["Si", 0.3, 0.1, 0.1306], ["Si", 0.2, 0.4, 0.1306], ["Si", 0.5, 0.5, 0.1306], ["Si", 0.4, 0.8, 0.1306], ["Si", 0.7, 0.9, 0.1306], ["Si", 0.6, 0.2, 0.1306], ["Si", 0.9, 0.3, 0.1306], ["Si", 0.8, 0.6, 0.1306], ["Si", 0.1, 0.7, 0.1306], ["C", 0.25, 0.25, 0.0979], ["C", 0.35, 0.95, 0.0979], ["C", 0.45, 0.65, 0.0979], ["C", 0.55, 0.35, 0.0979], ["C", 0.65, 0.05, 0.0979], ["C", 0.75, 0.75, 0.0979], ["C", 0.85, 0.45, 0.0979], ["C", 0.95, 0.15, 0.0979], ["C", 0.05, 0.85, 0.0979], ["C", 0.15, 0.55, 0.0979], ["Si", 0.1056, 0.1987, 0.0644], ["Si", 0.2007, 0.8994, 0.066], ["Si", 0.2997, 0.6013, 0.0664], ["Si", 0.3951, 0.301, 0.065], ["Si", 0.4989, 0.0002, 0.065], ["Si", 0.6048, 0.701, 0.0642], ["Si", 0.7015, 0.4009, 0.0661], ["Si", 0.7988, 0.097, 0.0658], ["Si", 0.8939, 0.7985, 0.0638], ["Si", 0.0012, 0.4988, 0.0647], ["C", 0.1522, 0.0454, 0.0324], ["C", 0.4416, 0.1506, 0.0316], ["C", 0.3497, 0.4551, 0.034], ["C", 0.6549, 0.5484, 0.0315], ["C", 0.5538, 0.8517, 0.0315], ["C", 0.8418, 0.9488, 0.03], ["C", 0.7517, 0.2492, 0.0356], ["C", 0.0602, 0.3485, 0.0311], ["C", 0.9437, 0.6476, 0.0315], ["C", 0.2494, 0.7497, 0.0343], ["Si", 0.9996, 0.9973, 0.0016], ["Si", 0.3022, 0.069, 0.9968], ["Si", 0.2022, 0.4337, 0.9983], ["Si", 0.4991, 0.501, 0.0019], ["Si", 0.4036, 0.7869, 0.0025], ["Si", 0.6825, 0.9304, 0.9949], ["Si", 0.5957, 0.2154, 0.0055], ["Si", 0.9077, 0.2819, 0.0035], ["Si", 0.8094, 0.5649, 0.9971], ["Si", 0.0948, 0.712, 0.0028], ["O", 0.2209, 0.491, 0.4359], ["O", 0.7385, 0.8347, 0.5672], ["O", 0.115, 0.9436, 0.8244], ["Si", 0.2711, 0.2642, 0.9249], ["Sr", 0.9558, 0.5278, 0.4922], ["Si", 0.6388, 0.4609, 0.5474], ["O", 0.0321, 0.6763, 0.8342], ["O", 0.0989, 0.3137, 0.7656], ["O", 0.5979, 0.7963, 0.8739], ["O", 0.6595, 0.0908, 0.5664], ["O", 0.4315, 0.1506, 0.6068], ["O", 0.2362, 0.158, 0.5455], ["O", 0.7608, 0.7047, 0.8118], ["O", 0.2998, 0.4747, 0.7886], ["O", 0.3831, 0.3021, 0.4981], ["O", 0.0472, 0.8533, 0.9784], ["Si", 0.6398, 0.9406, 0.5432], ["Si", 0.9971, 0.3737, 0.8847], ["O", 0.7802, 0.6275, 0.9534], ["O", 0.36, 0.923, 0.9778], ["O", 0.8497, 0.2505, 0.7979], ["Si", 0.3209, 0.0681, 0.6332], ["O", 0.9731, 0.5272, 0.9039], ["Si", 0.5874, 0.1934, 0.5973], ["O", 0.5554, 0.3559, 0.9791], ["Si", 0.6685, 0.3183, 0.6725], ["Sr", 0.843, 0.1593, 0.5085], ["O", 0.2107, 0.9035, 0.5618], ["Si", 0.4279, 0.2731, 0.4534], ["O", 0.1671, 0.088, 0.6169], ["Sr", 0.6508, 0.3808, 0.772], ["O", 0.4544, 0.4222, 0.4316], ["O", 0.4621, 0.6233, 0.7449], ["O", 0.7469, 0.4511, 0.6536], ["Si", 0.3521, 0.8459, 0.5799], ["O", 0.1199, 0.0393, 0.4135], ["Sr", 0.9309, 0.0765, 0.8469], ["O", 0.4514, 0.6444, 0.9789], ["O", 0.6676, 0.5546, 0.4133], ["Si", 0.918, 0.6612, 0.7983], ["O", 0.581, 0.3448, 0.5775], ["O", 0.2666, 0.6307, 0.5025], ["Si", 0.2512, 0.3653, 0.7557], ["O", 0.51, 0.6031, 0.8226], ["O", 0.2471, 0.1348, 0.9561], ["Si", 0.9715, 0.3577, 0.7952], ["Si", 0.2334, 0.3035, 0.5239], ["O", 0.4978, 0.3578, 0.6768], ["O", 0.1388, 0.5757, 0.9785], ["Si", 0.374, 0.2769, 0.6988], ["O", 0.9803, 0.0596, 0.5558], ["O", 0.7467, 0.4099, 0.5151], ["O", 0.5775, 0.861, 0.4137], ["O", 0.8638, 0.2828, 0.8883], ["Si", 0.8374, 0.7087, 0.5762], ["O", 0.1225, 0.291, 0.9053], ["O", 0.3597, 0.9023, 0.6276], ["O", 0.7763, 0.2554, 0.4135], ["O", 0.5801, 0.665, 0.6461], ["O", 0.3934, 0.7193, 0.4374], ["O", 0.9272, 0.6393, 0.4137], ["O", 0.642, 0.0881, 0.9771], ["O", 0.7303, 0.0271, 0.8884], ["Si", 0.8378, 0.6193, 0.9073], ["Si", 0.6419, 0.6689, 0.8454], ["O", 0.9534, 0.6692, 0.5465], ["O", 0.339, 0.678, 0.58], ["O", 0.7155, 0.5696, 0.5799], ["O", 0.8511, 0.7822, 0.8966], ["Si", 0.7102, 0.8755, 0.903], ["O", 0.3321, 0.1324, 0.6785], ["O", 0.6757, 0.8596, 0.9513], ["O", 0.2698, 0.4312, 0.5551], ["Si", 0.1333, 0.0524, 0.5689], ["Si", 0.3879, 0.6201, 0.787], ["O", 0.2557, 0.4007, 0.7061], ["O", 0.277, 0.7392, 0.7972], ["O", 0.2844, 0.3824, 0.9597], ["O", 0.8571, 0.4137, 0.9786], ["O", 0.673, 0.1987, 0.6387], ["Sr", 0.381, 0.6373, 0.6778], ["O", 0.4825, 0.8898, 0.5534], ["O", 0.6853, 0.9697, 0.499], ["O", 0.7159, 0.5583, 0.8768], ["Si", 0.3479, 0.5703, 0.5428], ["O", 0.8509, 0.9509, 0.413], ["O", 0.0303, 0.3458, 0.4131], ["Sr", 0.6367, 0.2447, 0.907], ["O", 0.0928, 0.3313, 0.5013], ["O", 0.0054, 0.7649, 0.7692], ["Si", 0.7156, 0.5956, 0.6323], ["O", 0.4, 0.2536, 0.8975], ["O", 0.5072, 0.5472, 0.5303], ["Si", 0.2622, 0.641, 0.4549], ["O", 0.3822, 0.2551, 0.7485], ["O", 0.1423, 0.739, 0.4356], ["O", 0.9004, 0.5053, 0.7806], ["O", 0.7173, 0.2802, 0.7155], ["O", 0.9504, 0.141, 0.9787], ["O", 0.0447, 0.3842, 0.838], ["Si", 0.1212, 0.7948, 0.8075], ["O", 0.5557, 0.1801, 0.4371], ["O", 0.3071, 0.1778, 0.4358], ["O", 0.853, 0.6904, 0.6252]]}, "definitions": "The barrier for holes is the channel's valence edge less the insulator's, and that for electrons is the insulator's conduction edge less the channel's. By our own rule, the glass's valence edge passes over one filled level for every 20 anions, which in oxides usually puts it 0.2 to 0.7 eV under the highest, and with nitrogen can put it further. Its conduction edge passes over up to as many empty levels that are spread over fewer than ten atoms.", "run_times": ["r²SCAN and HSE06 on the channel's crystal in our DFT code (8 atoms): 9 s on 16 vCPUs (AMD EPYC).", "melt, quench and vibrations of the glass with PET-MAD, 6 runs (112 atoms): 2,653 to 2,902 s each on 4 vCPUs (AMD EPYC).", "r²SCAN relaxation of the glass in our DFT code, 6 runs (112 atoms): 242 to 534 s each on 16 vCPUs (AMD EPYC, Intel Xeon).", "levels of the glass in our DFT code, once with HSE06 and twice with dielectric-dependent PBE0, 6 runs (112 atoms): 227 to 497 s each on 16 vCPUs (AMD EPYC, Intel Xeon).", "melt and quench of the insulator on the channel with PET-MAD, 10 runs (234 atoms): 713 to 1,819 s each on 16 vCPUs (AMD EPYC, Intel Xeon).", "r²SCAN relaxation of the stack in our DFT code, 10 runs (234 atoms): 74 to 204 s each on 16 vCPUs (AMD EPYC, Intel Xeon)."]}